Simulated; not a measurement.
{"formula": "Ba6Au3N2", "space_group": "I4/mmm", "property": "electric field gradients and quadrupole couplings", "method": {"name": "r²SCAN", "program": "dft", "known_error": "In our tests on 74 crystals, 83 quadrupole couplings of various elements lay typically 10% from the measured ones, and within 25% four times in five, though small ones can be far off."}, "notes": ["Spin–orbit coupling is left out, which can move the gradients at and beside Au. In our tests it moved some heavy elements' by next to nothing, and Bi's in Bi₂Se₃ by over half."], "caution": "Some of these results are doubtful; see the notes after them.", "values": {"sites": null}, "structure": {"cell": {"a": 5.22, "c": 27.168}, "sites": [["Ba", "4e", 0, 0, 0.3019], ["Ba", "8g", 0, 0.5, 0.0841], ["Au", "2a", 0, 0, 0], ["Au", "4e", 0, 0, 0.172], ["N", "4e", 0, 0, 0.3904]], "relaxed_in": "r²SCAN", "starting_structure": "a calculated one from the Alexandria database"}, "ground_state": {"method": "r²SCAN", "program": "dft", "energy_above_hull_meV_per_atom": 87, "magnetic_order": "none"}, "notes_on_the_results": {"notes": ["The gradients are for atoms at rest. Vzz is the tensor's principal value of largest size, in 10²¹ V/m², and η its asymmetry. C_Q is the size of eQVzz/h, for ¹⁹⁷Au, which has spin 3/2 and Q = +547 mb (Stone, IAEA, INDC(NDS)-0833, 2021). A site's number counts its element's sites in the structure's order. None is given as a value, since a gradient at Au didn't settle.", "At Au1, Vzz = −13.0 along c and η = 0, so ¹⁹⁷Au has C_Q = 173 MHz and its NQR line at 86.3 MHz.", "The gradient at Au2 didn't settle, since its Vzz of about +0.44 changes by 0.43 on a coarser mesh of k-points.", "By Löwdin's projections, Au1's d orbitals hold 9.75 electrons, and dxy + dx²−y² − (dxz + dyz)/2 − dz² is +0.03, with z along the axis of Vzz. These counts move charge from anions to cations, so they compare only between sites with like neighbours, and to about 0.03 electron. A positive imbalance makes Vzz more positive, but uneven p orbitals, which aren't counted, often outweigh it.", "Vzz at other sites: Ba1 −16.5, Ba2 −26.7, N −0.18.", "At another element's site that isn't called unsure, a coarser mesh of k-points may change the gradient by up to a quarter, or by 0.04 × 10²¹ V/m² where it is small."]}, "run_times": {"this_property": ["r²SCAN single point with electric field gradients (11 atoms, 576 k-points, 800 eV cutoff): 65 s on 16 vCPUs (Intel Xeon).", "r²SCAN single point with electric field gradients (11 atoms, 256 k-points, 800 eV cutoff): 94 s on 4 vCPUs (Intel Xeon).", "r²SCAN single point (11 atoms, 256 k-points): 50 s on 4 vCPUs (Intel Xeon).", "Together these used 27 vCPU-minutes."]}}